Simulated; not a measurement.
{"formula": "SrZn3Sn2", "space_group": "C2/m", "property": "plasma frequency and Fermi velocity", "method": {"name": "r²SCAN", "program": "The DFT code and BoltzTraP2 26.3.1", "known_error": "In our tests on 28 metals, its plasma frequencies missed the measured ones by 13% in the median and were mostly too high, most of all in the magnets Fe and FeSn, at 1.7 and 2.6 times the measured."}, "notes": ["BoltzTraP2 interpolated the bands from 1589 irreducible k-points. The sums over the Fermi surface are at 300 K, without spin–orbit coupling. The plasma frequency is Drude's, unscreened. All electrons are taken to have one mean free path λ, which isn't calculated. Correlations that make electrons heavier are left out.", "The remaining notes are on the crystal's structure and ground state.", "r²SCAN puts grey tin, the reference for Sn, about 0.1 eV per atom too far below white tin, the metal (against the real difference in Mehl et al., arXiv:2010.07168). So a metal's formation energy can be about 0.1 eV too high for each Sn atom, as our fit to measured intermetallics also finds, with a wide scatter. That changes its energy above the hull only where elemental Sn is a competing phase."], "caution": "The crystal's structure or ground state is in some doubt; see the notes after the results.", "structure": {"cell": {"a": 17.223, "b": 4.556, "c": 7.756, "beta": 111.18}, "sites": [["Sr", "4i", 0.1414, 0, 0.08], ["Zn", "4i", 0.0439, 0, 0.4058], ["Zn", "4i", 0.336, 0, 0.5677], ["Zn", "4i", 0.361, 0, 0.2463], ["Sn", "4i", 0.2055, 0, 0.6819], ["Sn", "4i", 0.4951, 0, 0.8075]], "relaxed_in": "r²SCAN", "starting_structure": "a calculated one from the Alexandria database"}, "values": {"plasma_frequency_eV": 2.66, "rms_fermi_velocity_1e5_m_per_s": 4.87, "resistivity_times_mean_free_path_1e-16_ohm_m2": 37.6, "lowest_plasma_frequency_eV": 1.92, "highest_plasma_frequency_eV": 3.47, "resistivity_times_mean_free_path_along_best_axis_1e-16_ohm_m2": 24.3, "resistivity_times_mean_free_path_along_worst_axis_1e-16_ohm_m2": 59.6}, "ground_state": {"method": "r²SCAN", "program": "dft", "energy_above_hull_meV_per_atom": 105, "magnetic_order": "none"}, "notes_on_the_results": {"notes": ["The plasma frequency is 3.47 eV along b, 2.36 at 7° from c and 1.92 at 7° from the normal to the bc plane, with a root mean square of 2.66. On their own k-mesh, these sums have 0.27 states per eV and atom at the Fermi level.", "The resistivity times λ is 24.3 × 10⁻¹⁶ Ω m² along b, 45.8 at 11° from c and 59.6 at 11° from the normal to the bc plane, with a harmonic mean of 37.6.", "The remaining notes are on the crystal's structure and ground state.", "The crystal's relaxation moved far from the starting structure."]}, "run_times": {"this_property": ["r²SCAN single point with band energies, 7 runs (12 atoms, 160 k-points): from 23 s (bands at 574 k-points) to 2.9 min (bands at 1,589 k-points) on 16 vCPUs, summing to 6.7 min.", "BoltzTraP2, band interpolation and Boltzmann transport, 4 runs (12 atoms, 5 bands): from 4 s (221 irreducible k-points) to 17 s (1,589 irreducible k-points) on 4 vCPUs (AMD EPYC), summing to 30 s.", "Together these used 1.8 vCPU-hours."]}}